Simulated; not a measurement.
{"formula": "CsLaGeSe4", "space_group": "P2_1", "property": "Bader charges", "method": {"name": "r²SCAN+rVV10, with Bader's analysis of the density", "program": "our DFT code", "known_error": "In our tests on over 100 crystals, our DFT code's and VASP's mean charges of an element differed by 0.01 e in the median, and by about 0.3 e at most, in perchlorates, where our DFT code's match a calculation with all the electrons."}, "notes": ["A Bader charge is not an oxidation state: in a salt it's usually smaller, and in an alloy it also counts how the atoms share the space.", "Our own script averages the atoms' charges, and gives any maximum of the density on a bond between two like atoms of a non-metal or metalloid to those atoms.", "The remaining notes are on the crystal's structure and ground state.", "The gap in r²SCAN+rVV10 is typically 20 to 30% too narrow, by our tests."], "values": {"mean_charges_e": {"Cs": 0.82, "La": 1.88, "Ge": 1.0, "Se": -0.92}, "mean_basin_volumes_Å3": {"Cs": 39.1, "La": 22.2, "Ge": 14.7, "Se": 36.8}}, "structure": {"cell": {"a": 6.832, "b": 7.13, "c": 9.756, "beta": 109.78}, "sites": [["Cs", "2a", 0.2409, 0, 0.4368], ["La", "2a", 0.2668, 0.982, 0.9499], ["Ge", "2a", 0.2972, 0.5133, 0.177], ["Se", "2a", 0.0845, 0.5603, 0.9327], ["Se", "2a", 0.1038, 0.509, 0.3329], ["Se", "2a", 0.4567, 0.2586, 0.7806], ["Se", "2a", 0.5025, 0.2406, 0.207]], "relaxed_in": "r²SCAN+rVV10", "starting_structure": "a calculated one from the Open Quantum Materials Database"}, "ground_state": {"method": "r²SCAN+rVV10", "program": "our DFT code", "energy_above_hull_meV_per_atom": 0, "magnetic_order": "none"}, "run_times": {"this_property": ["Our DFT code, r²SCAN+rVV10 single point with Bader charges (14 atoms, 90 k-points): 27 s on 16 vCPUs (Intel Xeon)."]}}